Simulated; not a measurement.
{"formula": "CaYPt2In4", "space_group": "Amm2", "property": "optical response and colour of a metal", "method": {"name": "r²SCAN", "program": "dft", "known_error": "In our tests on 21 metals, its reflectance near 633 nm missed the measured one by 4 percentage points in the median, but by 19 to 28 in copper, TiN and AuAl₂, and in an earlier test by 38 in VN."}, "notes": ["The spectrum is that of independent particles, without local fields or spin–orbit coupling. The free electrons' damping isn't calculated, but taken as 0.1 eV. The transitions between bands are smeared by 0.1 eV, and their lifetimes, which would smooth peaks and dips, are left out.", "A reflectance is a flat surface's at normal incidence, and the colour is that of its mirror reflection in daylight. They and ε are means over polarisations. The film is free-standing and has that mean ε, and the sunlight is AM1.5G. The sphere is far smaller than the wavelength, and a value for a range is a mean over photon energy.", "The lowest plasmon is taken as the first energy at which ε₁ rises through zero with an ε₂ under 2, or under 5 if that zero is sharp. The strongest peak of energy loss can lie far higher. Over 8 eV ε₁ often grazes zero, so the plasmon can be many eV wide, and another zero could have counted. Its energy hasn't been tested against measurement."], "values": {"unscreened_plasma_energy_of_free_electrons_eV": 4.31, "least_unscreened_plasma_energy_over_polarisations_eV": 4.01, "polarisation_of_plasmon_and_onset": "along b", "lowest_plasmon_eV": 12.28, "interband_onset_eV": null, "reflectance_percent": {"450 nm": 55, "550 nm": 53, "633 nm": 56, "650 nm": 55}, "permittivity_at_633_nm": {"ε1": -0.6, "ε2": 22}, "interband_ε2": {"0.5 eV": 45, "0.75 eV": 30, "1 eV": 27, "1.25 eV": 22, "1.5 eV": 22, "2 eV": 21, "3 eV": 12, "5 eV": 6.7}, "plasmonic_quality_−ε1/ε2_at_633_nm": 0.03, "colour_CIELAB": {"L*": 78, "a*": 2, "b*": -1, "C*": 2}, "sunlight_absorbed_by_an_opaque_piece_percent": 42, "daylight_through_a_10_nm_film_percent": 24, "width_of_hyperbolic_range_eV": 0.0, "absorption_of_a_small_sphere_in_water_um2_per_um3": {"400 to 700 nm": 16, "700 to 1350 nm": 6.0}, "mean_interband_ε2_from_800_to_2500_nm": 28}, "structure": {"cell": {"a": 7.688, "b": 4.421, "c": 10.507}, "sites": [["Ca", "2a", 0, 0, 0], ["Y", "2b", 0.5, 0, 0.1411], ["Pt", "2a", 0, 0, 0.2845], ["Pt", "2b", 0.5, 0, 0.8559], ["In", "4c", 0.1995, 0, 0.7117], ["In", "4c", 0.3003, 0, 0.4299]], "relaxed_in": "r²SCAN", "starting_structure": "a calculated one from the Open Quantum Materials Database"}, "ground_state": {"method": "r²SCAN", "program": "dft", "energy_above_hull_meV_per_atom": 8, "magnetic_order": "none"}, "notes_on_the_results": {"notes": ["The free electrons' plasma energy is 4.31 eV (4.2 along a, 4.7 along b and 4.0 along c). The plasmon is given for light polarised along b, where the crystal conducts best. That polarisation's ε₁ first rises through zero at 1.69 eV, but with an ε₂ of 17 that is too damped to count as a plasmon. The lowest zero that is sharp, or has little loss, is the plasmon at 12.28 eV.", "For light polarised along b, the ε₂ of the transitions between bands is already over 1 at 0.3 eV, the lowest energy that is looked at, so no onset is given. A clear window, in which it stays under 1 just above the plasmon, is looked for only where the plasmon lies under 5 eV.", "At 633 nm, depending on the polarisation, it reflects 54% along a, 53% along b and 59% along c, a contrast of 6 points.", "The absorption of a small sphere of it in water has no strong, clear peak between 0.5 and 5 eV, but rises to 78 μm² per μm³ by 5 eV. The sphere's plasmon needs ε₁ near −3.5 and a small ε₂.", "From 0.98 eV to 1.79 eV, ε₁ is negative for one polarisation and positive for another, and that is the widest of several such stretches. But to count as hyperbolic it has to be larger in size than ε₂ in both, and no such range is 0.05 eV wide. Within that stretch it comes nearest at 1.23 eV, where ε is −7.3 + 21i along a, −3.9 + 27i along b and 7.3 + 22i along c."]}, "run_times": {"this_property": ["r²SCAN single point with independent-particle optics (8 atoms, 320 k-points, 80-point k-mesh for the optics, 127 bands, k·p interpolation between the k-points): 1.8 min on 4 vCPUs (AMD EPYC)."]}}